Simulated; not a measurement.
{"formula": "Ac2MnNpO8", "space_group": "P-1", "property": "magnetic ground state among collinear orders", "method": {"name": "r²SCAN", "program": "dft", "known_error": "On insulators without a U in our tests, it told rightly whether a magnet has a net moment or is an antiferromagnet in 124 of 135, missed measured ordered moments by 0.4 μB on average, and gave an order to 9 of 22 that really have none."}, "notes": ["The moments are spins alone, and a site's is that within a sphere whose radius is about 0.4 of its atom's shortest bond.", "The values with spin–orbit coupling rest on a further run, with no atom moved and the spins started along c. All the others leave it out."], "caution": "Some of these results are doubtful; see the notes after them.", "structure": {"cell": {"a": 4.46, "b": 5.452, "c": 7.774, "alpha": 80.67, "beta": 85.86, "gamma": 81.06}, "sites": [["Mn", "1a", 0, 0, 0], ["Ac", "2i", 0.4568, 0.4403, 0.7658], ["Np", "1b", 0, 0, 0.5], ["O", "2i", 0.0261, 0.1608, 0.7585], ["O", "2i", 0.095, 0.2807, 0.3385], ["O", "2i", 0.3227, 0.7531, 0.9607], ["O", "2i", 0.3941, 0.7909, 0.4918]], "relaxed_in": "r²SCAN", "starting_structure": "a calculated one from the Alexandria database"}, "values": {"magnetic_order": "antiferromagnetic", "kind_of_order_is_decided_in_this_method": true, "net_moment_μB_per_formula_unit": 0.0, "site_moments_μB": {"Mn": [3.1, -3.1], "Np": [0.04, -0.04]}, "with_spin_orbit": {"sizes_of_spin_moments_μB": {"Mn": 3.09}}, "without_it_on_the_same_k_points": {"sizes_of_spin_moments_μB": {"Mn": 3.1}}, "list_of_orders": [{"order": "the ground state's order (spins opposed in all of the Mn–Mn pairs at 4.46 Å, all at 5.45 Å and none at 7.77 Å)", "energy_meV_per_magnetic_atom": -7.0}, {"order": "spins opposed in all of the Mn–Mn pairs at 4.46 Å, none at 5.45 Å and none at 7.77 Å", "energy_meV_per_magnetic_atom": -6.9}, {"order": "spins opposed in all of the Mn–Mn pairs at 4.46 Å, all at 5.45 Å and all at 7.77 Å", "energy_meV_per_magnetic_atom": -6.0}, {"order": "spins opposed in all of the Mn–Mn pairs at 4.46 Å, none at 5.45 Å and all at 7.77 Å", "energy_meV_per_magnetic_atom": -5.9}, {"order": "parallel spins", "energy_meV_per_magnetic_atom": 0}]}, "ground_state": {"method": "r²SCAN", "program": "dft", "energy_above_hull_meV_per_atom": 150}, "notes_on_the_results": {"notes": ["By their coarse meshes of k-points, the list's energies can be several meV off.", "Spins are opposed in all of the Mn–Mn pairs at 4.46 Å and in all at 5.45 Å. The spins form alternating (110) layers, 3.7 Å apart.", "This is the lowest state found from eight collinear starts. The list's distances and energies, per Mn, are from rougher runs with fewer k-points, on the structure relaxed from parallel spins. With the full k-points, and relaxed only where that promised a gain, this state lies 7.0 meV per Mn below parallel spins. Relaxing this order promised next to no gain, so its structure is the one to which the parallel start relaxed. The list leaves out further states, from −0.1 up.", "Without a U, the gap in r²SCAN of a compound with moments on an open d shell can be several times too narrow."]}}